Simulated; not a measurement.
{"formula": "SrTeO4", "space_group": "I4_1/a", "property": "orbital make-up of the electronic states", "method": {"name": "r²SCAN, with Löwdin's projections of the states", "program": "our DFT code", "known_error": "In our tests on 61 crystals, our DFT code and VASP agreed within 0.05 eV on a centre and 1 point on a share nine times in ten, but another choice of orbitals often changes a share by 10 to 60% of itself, and typically moves a centre by 0.1 eV, or by 0.3 for an early metal's d and 0.7 for a metal's p."}, "notes": ["Our DFT code projects the states on free atoms' orbitals, made orthogonal by Löwdin's method, and our own script averages over energy, so counts and shares are approximate.", "A shell's centre is the mean energy of the middle 80% of its filled states, over all its element's atoms, and its marks are the means around their 10% and 90% points. Its count includes its share of the bonds, so a formally empty shell has one too.", "What a shell has below the lowest energy that is counted, as in the 2s bands of N, O and F, is left out, so its count can be short.", "Energies are from the valence-band top, and states are counted down to −12 eV, or −17 for Te 5s. A shell may have gaps between its marks, so its centre is a mean and needn't be a level. Weight in a distant band can pull a mark far out, and the centre too.", "The shares of the highest filled and the lowest empty state are means over any states that are degenerate with them. Those within 0.3 eV can differ, since a flatter band nearby can outweigh that state.", "The empty d shell of Sr is projected on for the shares, and not for the counts.", "The d shell of Sr is wide enough to take in part of the neighbours' states, so its weight in the filled states can be too high.", "These states are calculated without spin–orbit coupling, which would split Te 5p.", "The remaining notes are on the crystal's structure and ground state.", "The gap in r²SCAN is typically 20 to 30% too narrow, by our tests."], "caution": "Some of these results are doubtful; see the notes after them.", "values": {"filled_shells": {"Te 5s": {"electrons_per_atom": 0.7, "centre_eV": -7.96, "lower_mark_eV": -8.2, "upper_mark_eV": -7.7}, "Te 5p": {"electrons_per_atom": 1.3, "centre_eV": -4.03, "lower_mark_eV": -4.5, "upper_mark_eV": -3.1}, "O 2p": {"electrons_per_atom": 5.0, "centre_eV": -1.59, "lower_mark_eV": -4.5, "upper_mark_eV": -0.2}}, "shares_within_0.3_eV_of_the_valence_band_top_percent": {"O 2p": 97, "Sr 4d": 1, "Te 5p": 1, "the rest": 2}, "shares_within_0.3_eV_of_the_conduction_band_bottom_percent": {"O 2p": 37, "Te 5s": 23, "the rest": 40}, "shares_of_the_highest_filled_state_percent": {"O 2p": 97, "Te 5p": 1, "the rest": 2}, "shares_of_the_lowest_empty_state_percent": {"O 2p": 33, "Te 5s": 22, "the rest": 45}}, "structure": {"origin_choice": 2, "cell": {"a": 5.467, "c": 11.939}, "sites": [["Sr", "4a", 0, 0.25, 0.125], ["Te", "4b", 0, 0.25, 0.625], ["O", "16f", 0.1509, 0.0128, 0.7075]], "relaxed_in": "r²SCAN", "starting_structure": "a calculated one from the Open Quantum Materials Database"}, "ground_state": {"method": "r²SCAN", "program": "our DFT code", "energy_above_hull_meV_per_atom": 48, "magnetic_order": "none"}, "notes_on_the_results": {"notes": ["The rest of the states lies in shells that aren't named, such as most elements' outer s, or in no orbital, as between the atoms. At the conduction-band bottom it is so large that the named shells are a poor description. Most metals' empty p shells aren't projected on, so their neighbours' counts and shares take in part of that weight.", "The remaining notes are on the crystal's structure and ground state.", "The crystal lies 48 meV per atom above another structure of this formula, a measured one (COD 2020520) in space group Pbcn."]}, "run_times": {"this_property": ["Our DFT code, r²SCAN single point with density of states, 2 runs (12 atoms, 5×5×5 k-mesh, 11×11×11 k-mesh for the density of states): 13 to 18 s each on 16 vCPUs (AMD EPYC).", "Of these, the runs added for the analysis of the shells (methods run: r²SCAN) used 4.8 vCPU-minutes.", "Of these, the runs added for the analysis of the band edges (methods run: r²SCAN) used 3.5 vCPU-minutes.", "A calculation may also rest on runs that weren't added for it."]}}